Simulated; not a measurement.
{"formula": "Ge2SbSe3", "space_group": "P2_1/m", "property": "Bader charges", "method": {"name": "r²SCAN+rVV10, with Bader's analysis of the density", "program": "our DFT code", "known_error": "In our tests on over 100 crystals, our DFT code's and VASP's mean charges of an element differed by 0.01 e in the median, and by about 0.3 e at most, in perchlorates, where our DFT code's match a calculation with all the electrons."}, "notes": ["Sites are numbered by element in the order of the structure's list, and are given only where an element's atoms differ by 0.05 e or more.", "A Bader charge is not an oxidation state: in a salt it's usually smaller, and in an alloy it also counts how the atoms share the space.", "Our own script averages the atoms' charges, and gives any maximum of the density on a bond between two like atoms of a non-metal or metalloid to those atoms.", "Electrons between the atoms, as in an electride, count as an atom's unless the density has a maximum there.", "The values leave out spin–orbit coupling."], "structure": {"cell": {"a": 7.887, "b": 3.71, "c": 10.625, "beta": 90.06}, "sites": [["Ge", "2e", 0.0001, 0.25, 0.1406], ["Ge", "2e", 0.6417, 0.25, 0.4587], ["Sb", "2e", 0.7456, 0.25, 0.7156], ["Se", "2e", 0.1672, 0.25, 0.5924], ["Se", "2e", 0.1873, 0.25, 0.9474], ["Se", "2e", 0.4771, 0.25, 0.2287]], "relaxed_in": "r²SCAN+rVV10", "starting_structure": "a calculated one from the Alexandria database"}, "values": {"mean_charges_e": {"Ge": 0.59, "Sb": 0.58, "Se": -0.59}, "charges_of_unlike_sites_e": {"Se1": -0.64, "Se2": -0.6, "Se3": -0.53}, "mean_basin_volumes_Å3": {"Ge": 18.4, "Sb": 26.4, "Se": 30.7}}, "ground_state": {"method": "r²SCAN+rVV10", "program": "our DFT code", "energy_above_hull_meV_per_atom": 93, "magnetic_order": "none"}, "run_times": {"this_property": ["Our DFT code, r²SCAN+rVV10 single point with Bader charges (12 atoms, 280 k-points): 21 s on 16 vCPUs (AMD EPYC)."]}}